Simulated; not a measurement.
{"formula": "LaOS", "space_group": "Cmce", "property": "infrared spectrum", "method": {"name": "r²SCAN, from the harmonic vibrations at Γ and the Born charges", "program": "dft", "known_error": "In our tests of r²SCAN on 200 measured infrared and Raman lines of 41 crystals, half of the frequencies were within 1.6% and nine in ten within 7%, soft ones worst, but no intensity was compared with a measurement."}, "notes": ["By symmetry, the optical modes are 4Ag + 5B1g + 4B2g + 5B3g, seen in Raman spectra alone; 5B1u + 4B2u + 3B3u, seen in infrared spectra alone; and 3Au, seen in neither.", "The lines are at their harmonic, transverse frequencies. Stability away from Γ wasn't calculated. Only some are described one by one, mostly the strongest. Intensities are areas, averaged over directions and for a mole of the formula as it's written. A relative one has the largest as 100, and is null where symmetry forbids the line. Brackets give the direction of the field that is absorbed. Only the main shares of the kinetic energy are given.", "The remaining notes are on the crystal's structure and ground state.", "The gap in r²SCAN is typically 20 to 30% too narrow, by our tests."], "structure": {"cell": {"a": 13.269, "b": 5.95, "c": 5.945}, "sites": [["La", "8d", 0.1612, 0, 0], ["O", "8e", 0.25, 0.2442, 0.25], ["S", "8f", 0, 0.1247, 0.625]], "relaxed_in": "r²SCAN", "starting_structure": "a measured one from the Crystallography Open Database"}, "values": {"infrared_active_lines": 12, "strongest_line_cm-1": 284, "its_intensity_km_per_mol": 633, "total_intensity_km_per_mol": 2038, "highest_polar_longitudinal_frequency_cm-1": 507, "lines": [{"frequency_cm-1": 106, "symmetry": "B3g", "relative_intensity": null, "raman_active": true, "kinetic_energy": "S 79%, La 20%", "motion": "turns S₂ groups"}, {"frequency_cm-1": 112, "symmetry": "B1u (∥ c)", "relative_intensity": 7, "raman_active": false, "kinetic_energy": "S 84%", "motion": "shifts S₂ groups"}, {"frequency_cm-1": 113, "symmetry": "B2u (∥ b)", "relative_intensity": 6, "raman_active": false, "kinetic_energy": "S 84%", "motion": "shifts S₂ groups"}, {"frequency_cm-1": 167, "symmetry": "B3u (∥ a)", "relative_intensity": 31, "raman_active": false, "kinetic_energy": "S 78%, La 21%", "motion": "shifts S₂ groups"}, {"frequency_cm-1": 189, "symmetry": "B1u (∥ c)", "relative_intensity": 9, "raman_active": false, "kinetic_energy": "S 97%", "motion": "shifts S₂ groups"}, {"frequency_cm-1": 257, "symmetry": "B1u (∥ c)", "relative_intensity": 40, "raman_active": false, "kinetic_energy": "O 94%", "motion": "stretches La–O"}, {"frequency_cm-1": 284, "symmetry": "B2u (∥ b)", "relative_intensity": 100, "raman_active": false, "kinetic_energy": "O 87%", "motion": "stretches La–O"}, {"frequency_cm-1": 301, "symmetry": "B1u (∥ c)", "relative_intensity": 60, "raman_active": false, "kinetic_energy": "O 94%", "motion": "stretches La–O"}, {"frequency_cm-1": 418, "symmetry": "B3u (∥ a)", "relative_intensity": 59, "raman_active": false, "kinetic_energy": "O 90%", "motion": "stretches La–O"}, {"frequency_cm-1": 503, "symmetry": "B3g", "relative_intensity": null, "raman_active": true, "kinetic_energy": "O 94%", "motion": "stretches La–O"}], "all_absorbing_lines_cm-1": [112, 113, 118, 167, 189, 189, 204, 257, 258, 284, 301, 418], "their_relative_intensities": [7, 6, 0, 31, 9, 6, 3, 40, 1, 100, 60, 59]}, "ground_state": {"method": "r²SCAN", "program": "dft", "energy_above_hull_meV_per_atom": 0, "magnetic_order": "none"}, "notes_on_the_results": {"notes": ["The Born charges, as means over directions and each element's atoms, are 4.18 for La, −2.84 for O and −1.34 for S."]}, "run_times": {"this_property": ["r²SCAN DFPT Γ-point phonons, permittivity and Born charges with their ground state (12 atoms, 64 k-points, 256-point k-mesh for the field's response in a reduced basis): 2.2 min on 16 vCPUs (AMD EPYC)."]}}